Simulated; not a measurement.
{"material": "amorphous C₆₃Si₁₈N₁₄H₅ at 2.781 g/cm³", "family": "covalent amorphous films", "design": {"base": "C", "second": "H", "second_percent": 5, "third": "Si", "third_percent": 18, "fourth": "N", "fourth_percent": 14, "packing": 91}, "nominal_atomic_percent": {"C": 63.0, "H": 5.0, "N": 14.0, "Si": 18.0}, "method": "One cell of this glass, which learned potentials quenched from the melt and DFT then relaxed. One cell's values scatter about the glass's. Springs hindered gas molecules from forming while it was hot, and where there is Si they also hinder any O from bonding to C or H. The density is an input. So fast a quench leaves far more dangling bonds than a real film has, and the composition may really crystallise or unmix. VASP then calculated the cells in r²SCAN+rVV10 at one k-point, without spin. A cell counts as relaxed if no force is over 0.15 eV/Å. A learned potential proposes how the ions follow a strain or a field, and directions in which it slides are pinned. That can leave one cell's modulus a fifth too high. The moduli are Voigt's averages, an upper bound. Neighbours are counted within 0.4 Å of the sum of their covalent radii but not across four-membered rings, and their means are over the atoms other than hydrogen. The mean bond length averages each kind of bond's median, and leaves out bonds to hydrogen. The formation energy is from the elements' crystals and molecules, whose runs had their own cutoff and k-meshes, with no correction. The electrons' responses are plain r²SCAN's. The spectrum is of independent electrons on a finer mesh, with the empty bands raised by HSE06's shift. The index is at 633 nm, from ε∞ in a finite field, with that spectrum's dispersion. A defect's absorption can pull a cell's index below √ε∞.", "check_against_measurements": {"summary": "Against measurements on deposited films, at their measured densities, this method's mean error, and its root-mean-square error in a change, were: Young's modulus 15% high and 31% (9 cases, and 4 with no value); index 31% high and 76% (10 cases, and 7 with no value); dielectric constant κ 4% low and 23% (13 cases, and 1 with no value). Over amorphous materials of all sorts, they were 1% high and 2% for 50 bond lengths, and 1% high and 13% for 53 coordination numbers. The index did no better than predicting no change. No formation energy or thermal conductivity was compared.", "properties": {"Young's modulus": {"bar": "missed, with an error in a change of 31%, against a bar of 22% and 143% for predicting no change", "least_change_taken_as_resolved": "37%"}, "dielectric constant κ": {"bar": "missed, with an error in a change of 23%, against a bar of 15% and 40% for predicting no change", "least_change_taken_as_resolved": "27%"}, "mean bond length": {"bar": "missed, with an error in a change of 2.7% among films, against a bar of 2% and 22% for predicting no change", "least_change_taken_as_resolved": "4%"}, "mean coordination number": {"bar": "missed, with an error in a change of 13% (15% among films), against a bar of 10% and 69% for predicting no change", "least_change_taken_as_resolved": "17%"}}, "failed": {"refractive index": "an error in a change of 76%, against a bar of 3.5% and 18% for predicting no change"}}, "caution": "Some of these results are doubtful; see the notes after them.", "atoms_in_the_cell": {"C": 66, "H": 5, "N": 15, "Si": 19}, "density_g_per_cm3": 2.781, "youngs_modulus_gpa": 270.368, "mean_coordination": 3.33, "mean_bond_length_angstrom": 1.595, "formation_energy_ev_per_atom": 0.176, "pressure_gpa": 8.906, "bulk_modulus_gpa": 209.348, "shear_modulus_gpa": 105.222, "hse06_gap_between_levels_at_gamma_ev": 0.563, "failures": ["It gave no response to a field. Its ε∞ was very uneven or far too large, as a level in the gap can make it, and is left out."], "structure_from_the_learned_potential": {"cubic_cell_side_angstrom": 9.727, "positions_angstrom": {"C": [[7.62, 4.698, 1.114], [4.961, 8.868, 9.35], [7.661, 9.45, 0.079], [8.186, 2.469, 3.097], [4.862, 2.946, 8.808], [7.692, 3.839, 3.547], [2.64, 3.927, 2.412], [6.707, 0.877, 9.597], [8.596, 9.449, 3.604], [4.615, 5.703, 1.52], [5.995, 8.23, 1.838], [4.097, 8.291, 8.435], [2.852, 3.237, 6.569], [1.138, 4.872, 9.44], [1.15, 2.186, 1.668], [7.439, 8.846, 1.598], [1.565, 3.159, 2.722], [7.825, 1.098, 6.777], [8.103, 5.29, 8.518], [4.7, 4.268, 1.13], [9.39, 1.999, 3.675], [9.526, 0.669, 4.044], [3.771, 9.356, 2.438], [5.398, 0.542, 9.354], [0.151, 2.539, 6.722], [5.603, 3.624, 0.201], [7.218, 0.058, 6.743], [8.03, 7.053, 0.377], [5.125, 9.297, 2.405], [8.872, 1.793, 0.218], [0.717, 3.046, 3.965], [7.627, 8.063, 9.146], [8.233, 6.056, 6.276], [5.287, 7.882, 0.583], [7.96, 5.64, 0.141], [1.331, 4.232, 8.167], [0.2, 2.671, 0.741], [4.336, 1.538, 9.123], [0.419, 4.171, 0.659], [7.414, 1.488, 2.487], [6.946, 3.445, 0.463], [7.088, 8.369, 6.665], [7.471, 2.155, 0.124], [4.486, 9.091, 5.964], [4.584, 6.726, 0.401], [2.542, 4.321, 7.445], [8.306, 7.614, 1.577], [8.568, 4.048, 7.961], [8.455, 2.314, 6.365], [3.196, 0.999, 2.288], [6.318, 3.361, 6.56], [7.421, 7.618, 7.892], [7.816, 0.14, 2.56], [7.523, 5.083, 2.549], [4.08, 2.045, 2.036], [1.842, 0.999, 1.829], [5.269, 2.957, 7.319], [3.649, 6.906, 8.969], [7.768, 3.605, 6.816], [8.977, 0.424, 0.03], [7.796, 6.276, 7.603], [3.764, 3.387, 1.718], [3.966, 9.128, 7.213], [8.435, 4.735, 5.996], [0.181, 3.475, 7.742], [4.041, 2.438, 6.592]], "H": [[3.936, 3.535, 8.767], [4.02, 3.673, 3.95], [0.321, 4.686, 1.604], [3.726, 1.592, 0.289], [8.337, 2.235, 5.285]], "N": [[2.372, 0.979, 5.188], [1.705, 0.181, 8.18], [4.747, 6.217, 6.446], [2.052, 6.923, 6.576], [4.831, 4.193, 4.254], [1.994, 6.807, 1.697], [0.821, 7.743, 8.981], [1.68, 8.269, 3.988], [8.49, 8.125, 4.056], [1.458, 9.468, 1.397], [0.252, 8.707, 6.179], [5.471, 1.664, 4.322], [3.011, 6.024, 4.179], [0.255, 5.957, 4.05], [5.736, 6.793, 4.285]], "Si": [[8.584, 7.799, 5.721], [1.544, 2.451, 5.575], [6.139, 3.236, 4.69], [9.296, 4.423, 4.438], [3.354, 6.007, 7.382], [4.177, 1.062, 5.294], [0.817, 9.363, 9.561], [1.816, 6.586, 0.009], [3.192, 0.932, 7.809], [8.75, 6.715, 3.054], [4.534, 5.706, 4.843], [2.257, 8.336, 2.393], [5.581, 7.65, 5.781], [5.633, 1.291, 2.645], [1.322, 8.268, 7.416], [1.666, 6.785, 4.841], [2.99, 5.675, 2.512], [1.137, 9.566, 4.899], [6.052, 6.446, 2.645]]}}, "structure_relaxed_by_dft": {"cubic_cell_side_angstrom": 9.727, "positions_angstrom": {"C": [[7.658, 4.644, 1.128], [4.918, 8.896, 9.317], [7.637, 9.437, 0.112], [8.192, 2.409, 3.132], [4.844, 2.942, 8.814], [7.724, 3.779, 3.548], [2.59, 3.982, 2.348], [6.682, 0.881, 9.595], [8.604, 9.405, 3.6], [4.683, 5.74, 1.54], [5.886, 8.353, 1.816], [4.08, 8.294, 8.404], [2.861, 3.211, 6.598], [1.173, 4.881, 9.412], [1.15, 2.232, 1.612], [7.344, 8.856, 1.617], [1.545, 3.174, 2.696], [7.796, 1.106, 6.776], [8.119, 5.281, 8.535], [4.736, 4.295, 1.146], [9.41, 1.956, 3.683], [9.54, 0.627, 4.046], [3.704, 9.416, 2.429], [5.376, 0.558, 9.337], [0.164, 2.487, 6.766], [5.591, 3.623, 0.226], [7.278, 0.018, 6.737], [7.903, 7.017, 0.389], [5.053, 9.377, 2.39], [8.858, 1.797, 0.199], [0.739, 3.018, 3.954], [7.611, 8.046, 9.174], [8.267, 6.038, 6.291], [5.218, 7.934, 0.581], [7.942, 5.628, 0.141], [1.349, 4.255, 8.151], [0.198, 2.698, 0.706], [4.303, 1.543, 9.082], [0.389, 4.216, 0.618], [7.402, 1.449, 2.548], [6.955, 3.438, 0.45], [7.121, 8.344, 6.677], [7.454, 2.164, 0.094], [4.52, 9.074, 5.922], [4.596, 6.735, 0.397], [2.563, 4.339, 7.414], [7.994, 7.502, 1.681], [8.588, 4.01, 8.024], [8.456, 2.307, 6.38], [3.132, 1.041, 2.274], [6.346, 3.396, 6.592], [7.416, 7.592, 7.904], [7.772, 0.096, 2.598], [7.677, 4.971, 2.548], [4.046, 2.103, 2.021], [1.806, 1.007, 1.803], [5.289, 2.986, 7.339], [3.661, 6.9, 8.944], [7.807, 3.623, 6.83], [8.952, 0.432, 0.015], [7.781, 6.255, 7.614], [3.726, 3.422, 1.689], [3.975, 9.093, 7.163], [8.454, 4.737, 5.973], [0.192, 3.473, 7.753], [4.071, 2.462, 6.602]], "H": [[3.939, 3.56, 8.758], [4.058, 3.691, 3.956], [0.255, 4.743, 1.552], [3.639, 1.575, 0.21], [8.364, 2.243, 5.298]], "N": [[2.382, 0.961, 5.242], [1.723, 0.129, 8.215], [4.806, 6.222, 6.402], [2.092, 6.934, 6.594], [4.887, 4.209, 4.21], [2.024, 6.823, 1.696], [0.789, 7.718, 9.018], [1.705, 8.256, 4.022], [8.546, 8.073, 4.063], [1.343, 9.465, 1.46], [0.266, 8.703, 6.217], [5.467, 1.682, 4.345], [3.072, 6.05, 4.185], [0.31, 5.929, 4.066], [5.839, 6.805, 4.249]], "Si": [[8.633, 7.769, 5.728], [1.526, 2.433, 5.603], [6.18, 3.244, 4.711], [9.316, 4.403, 4.434], [3.415, 6.0, 7.352], [4.185, 1.055, 5.313], [0.792, 9.351, 9.581], [1.852, 6.588, 0.002], [3.17, 0.901, 7.771], [8.761, 6.643, 3.069], [4.616, 5.726, 4.79], [2.231, 8.349, 2.414], [5.638, 7.653, 5.754], [5.597, 1.364, 2.646], [1.313, 8.234, 7.451], [1.7, 6.765, 4.859], [3.034, 5.702, 2.521], [1.144, 9.545, 4.936], [6.172, 6.597, 2.578]]}}, "notes_on_the_results": {"known_limit": "A later test found that the cells of amorphous C₆₃Si₁₈N₁₄H₅ at 2.781 g/cm³ (a packing of 91) have partly unmixed. On average, C is 84% of the atoms in a cell's richer half and 37% in the other, where a random mix would give about 71% and 55%. The means over the cells may therefore depend on their size, and needn't be a uniform film's. "}, "run_times": ["melt and quenches on learned NEPs in LAMMPS, and an anneal on PET-MAD-S 1.6, 6 runs (105 to 106 atoms): 5,050 to 8,538 s each on 4 vCPUs (AMD EPYC).", "r²SCAN+rVV10 relaxation in VASP, 5 runs (105 to 106 atoms): 296 to 1,650 s each on 16 vCPUs (AMD EPYC, Intel Xeon).", "r²SCAN response to a field in VASP, 4 runs (105 to 106 atoms): 684 to 1,622 s each on 16 vCPUs (AMD EPYC, Intel Xeon).", "r²SCAN+rVV10 force constants in VASP, 3 runs (105 to 106 atoms): 450 to 606 s each on 16 vCPUs (AMD EPYC, Intel Xeon).", "r²SCAN+rVV10 elastic constants in VASP, 5 runs (105 to 106 atoms): 551 to 756 s each on 16 vCPUs (AMD EPYC, Intel Xeon).", "HSE06 levels in VASP, 4 runs (105 to 106 atoms): 67 to 118 s each on 16 vCPUs (AMD EPYC, Intel Xeon).", "r²SCAN optical spectrum in VASP, 4 runs (105 to 106 atoms): 257 to 342 s each on 16 vCPUs (AMD EPYC).", "r²SCAN+rVV10 force constants in VASP, with no result: 622 s on 16 vCPUs (AMD EPYC)."]}